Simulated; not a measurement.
{"formula": "PbScInCl6", "space_group": "P312", "property": "refractive index and optical absorption", "method": {"name": "r²SCAN with spin–orbit coupling, by independent particles, with the shift that would give HSE06's gap without the coupling, and without excitons, local fields or phonons", "program": "dft", "known_error": "In our tests it missed 15 measured gaps of compounds of Tl, Pb or Bi by 0.4 eV on average, mostly too low, and eight refractive indices were 4% too high."}, "notes": ["Each transition is smeared by 0.1 eV, which limits how well an onset is placed.", "In our tests on five halides of Tl or Pb, HSE06's gap with the coupling was 0.4 to 1.0 eV narrower than the measured one.", "The remaining notes are on the crystal's structure and ground state.", "The gap of a halide in r²SCAN+rVV10 is typically 25 to 35% too narrow, by our tests."], "values": {"refractive_index_at_long_wavelengths": 1.94, "electronic_permittivity": 3.78, "refractive_index_at_589_nm": 2.02, "refractive_index_at_589_nm_by_polarisation": {"across c": 2.04, "along c": 1.97}, "birefringence_at_long_wavelengths": 0.06, "birefringence_at_589_nm": 0.069, "abbe_number": 17, "onset_of_direct_absorption_at_1_per_μm_eV": 3.82, "onset_above_band_gap_eV": 0.11, "onset_of_direct_absorption_at_10_per_μm_eV": 3.93, "direct_absorption_at_589_nm_per_μm": 0, "efficiency_of_an_ideal_solar_cell_0.5_μm_thick_by_direct_absorption_percent": 0.2}, "structure": {"cell": {"a": 7.094, "c": 6.312}, "sites": [["Pb", "1a", 0, 0, 0], ["Sc", "1c", "1/3", "2/3", 0], ["In", "1f", "2/3", "1/3", 0.5], ["Cl", "6l", 0.0554, 0.3734, 0.2315]], "relaxed_in": "r²SCAN+rVV10", "starting_structure": "a calculated one from the Alexandria database"}, "ground_state": {"method": "r²SCAN+rVV10", "program": "dft", "energy_above_hull_meV_per_atom": 45, "magnetic_order": "none"}, "notes_on_the_results": {"notes": ["Every transition is moved up by 0.90 eV, which without the coupling would make the least direct gap 3.89 eV, as in HSE06. The coupling narrows r²SCAN's least direct gap by 0.07 eV, to 2.92 eV, which the shift makes 3.82 eV. It narrows r²SCAN's band gap by 0.10 eV, and the same change turns the 3.82 eV in HSE06 into 3.71 eV.", "Up to 11 eV, the mean ε₂, smoothed by 0.1 eV, has peaks of 2.7 at 4.2 eV, 3.8 at 5.0 eV, 4.9 at 6.1 eV and 4.8 at 6.9 eV.", "Without the coupling, by the same functional and shift, absorption would reach 1 per μm at 3.89 eV, which is 0.07 eV above its band gap of 3.82 eV; the index at 589 nm would be 2.00; the Abbe number would be 18.0; a film's efficiency would be 0.1%.", "HSE06's own gap with the coupling is 3.50 eV, where this spectrum takes 3.71."]}, "run_times": {"this_property": ["r²SCAN single point, 2 runs (9 atoms): 12 s (4×4×4 k-mesh) and 21 s (150 k-points) on 4 vCPUs (Intel Xeon).", "r²SCAN single point with band energies, 2 runs (9 atoms, 4×4×4 k-mesh): 21 s (bands at 22 k-points) and 28 s (bands at 49 k-points) on 4 vCPUs (Intel Xeon).", "HSE06 single point with band energies (9 atoms, 4×4×4 k-mesh, bands at 5 k-points): 46 s on 16 vCPUs (Intel Xeon).", "r²SCAN+SOC single point with band energies (9 atoms, 4×4×4 k-mesh, with a search for the band edges over many further k-points): 11 s on 16 vCPUs (Intel Xeon).", "r²SCAN+SOC single point with independent-particle optics (9 atoms, 80 k-points, 5,120-point k-mesh for the optics, 188 bands): 8.7 min on 16 vCPUs (Intel Xeon).", "r²SCAN single point with independent-particle optics (9 atoms, 80 k-points, 5,120-point k-mesh for the optics, 94 bands): 85 s on 16 vCPUs (Intel Xeon).", "r²SCAN single point with independent-particle optics (9 atoms, 80 k-points, 94 bands, k·p interpolation between the k-points): 59 s on 4 vCPUs (Intel Xeon).", "Together these used 3.1 vCPU-hours."]}}